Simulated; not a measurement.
{"formula": "HfH2Te", "space_group": "R3m", "property": "lattice thermal conductivity", "of": {"temperature_K": 300}, "method": {"name": "the phonons' Boltzmann equation with three-phonon, four-phonon and isotope scattering, and wave-like tunnelling between branches, on forces from r²SCAN", "program": "The DFT code, phono3py 4.13 and FourPhonon 1.3, with our own scripts for the force constants", "known_error": "In our test of r²SCAN near 300 K on 44 crystals that are bonded in three dimensions, it lay typically 13% above single crystals' measured values and 50% above polycrystals', and one in ten was off by a factor of 2. None of those was a metal or a magnet, or held hydrogen."}, "notes": ["The crystal is taken as perfectly ordered, and any mixing of its elements on one kind of site, as in a solid solution, would usually lower the conductivity, and greatly if their masses differ widely.", "The conductivity is a mean over directions, for the perfect lattice as it is at 0 K, whether or not that survives to this temperature.", "The force constants were fitted to the forces in 150 randomly displaced supercells, with Born charges found by perturbation theory with r²SCAN.", "The strongest bonds set the cubic forces' share, which says little of a loosely held atom.", "The carriers' medians are weighted by the heat that each mode carries, and that of the free path needn't be the product of the other two. These medians follow whichever modes still carry the heat, so more scattering can raise them.", "Branches are counted from the lowest at each wavevector.", "The phonons' mesh has 4,335 wavevectors, and a listed mode's share of the heat is that of all its equivalent wavevectors together. The modes nearest Γ also stand for the longer waves that the mesh misses, so their shares, and those of the lowest frequencies, depend on the mesh.", "Tunnelling between branches is in the conductivity, and is left out of the shares of the heat and of the medians.", "Hydrogen's zero-point motion is large, and its effect on the force constants is left out. In our test, r²SCAN gave LiH 1.5 times its measured conductivity, and NaH 3 times a pressed pellet's.", "Wavevectors q are in the reciprocal axes of the conventional cell.", "The values leave out spin–orbit coupling.", "The remaining notes are on the crystal's structure and ground state.", "With spin–orbit coupling a gap in r²SCAN is usually too narrow, so it needn't be nearer the real one than the gap without."], "caution": "The crystal's structure or ground state is in some doubt; see the notes after the results.", "structure": {"cell": {"a": 3.581, "c": 14.941}, "sites": [["Hf", "3a", 0, 0, 0], ["H", "3a", 0, 0, 0.3179], ["H", "3a", 0, 0, 0.6195], ["Te", "3a", 0, 0, 0.8]], "relaxed_in": "r²SCAN", "starting_structure": "a calculated one from the Alexandria database"}, "values": {"conductivity_W_per_m_K": 7.4, "conductivity_by_axis_W_per_m_K": {"a": 7.3, "b": 7.3, "c": 7.5}, "isotopically_pure_conductivity_W_per_m_K": 7.5, "conductivity_in_100_nm_grains_W_per_m_K": 4.9, "conductivity_by_axis_within_one_100_nm_grain_W_per_m_K": {"a": 5.4, "b": 5.4, "c": 3.8}, "frequency_below_which_heat_is_carried_in_100_nm_grains_cm-1": {"50%": 85, "90%": 143}, "percent_of_heat_by_the_lowest_three_branches_in_100_nm_grains": 87, "lattice_thermal_diffusivity_mm2_per_s": 4.0, "isochoric_heat_capacity_MJ_per_m3_K": 1.85, "heat_carriers": {"median_free_path_nm": 28, "median_speed_km_per_s": 2.3, "median_lifetime_ps": 9.9, "percent_of_heat_capacity_that_carries_half_the_heat": 2.3}, "frequency_below_which_heat_is_carried_cm-1": {"50%": 67, "90%": 123}, "percent_of_heat_by_frequency_cm-1": {"0 to 20": 16, "20 to 40": 18, "40 to 60": 12, "60 to 80": 12, "80 to 100": 18, "100 to 120": 13, "120 to 140": 4, "140 to 160": 2, "over 160": 5}, "percent_of_heat_by_branch": {"1": 24, "2": 40, "3": 27, "4": 2, "5": 3, "6": 2, "7 to 12": 2}, "modes_that_carry_the_most_heat": [{"branch": 1, "at": "q = (1/17, 0, 0)", "equivalent_wavevectors": 6, "frequency_cm-1": 14, "speed_km_per_s": 2.3, "lifetime_ps": 280, "percent_of_heat": 4.4}, {"branch": 1, "at": "q = (0, 0, 1/5)", "equivalent_wavevectors": 2, "frequency_cm-1": 10, "speed_km_per_s": 2.2, "lifetime_ps": 1200, "percent_of_heat": 4.2}, {"branch": 2, "at": "q = (0, 0, 1/5)", "equivalent_wavevectors": 2, "frequency_cm-1": 10, "speed_km_per_s": 2.2, "lifetime_ps": 1200, "percent_of_heat": 4.2}, {"branch": 3, "at": "q = (1/17, 0, 0)", "equivalent_wavevectors": 6, "frequency_cm-1": 30, "speed_km_per_s": 4.7, "lifetime_ps": 25, "percent_of_heat": 1.6}, {"branch": 3, "at": "q = (1/17, 0, 1/5)", "equivalent_wavevectors": 6, "frequency_cm-1": 34, "speed_km_per_s": 4.4, "lifetime_ps": 34, "percent_of_heat": 1.6}, {"branch": 3, "at": "q = (0, 0, 1/5)", "equivalent_wavevectors": 2, "frequency_cm-1": 21, "speed_km_per_s": 4.7, "lifetime_ps": 93, "percent_of_heat": 1.5}, {"branch": 3, "at": "q = (0, 1/17, 1/5)", "equivalent_wavevectors": 6, "frequency_cm-1": 32, "speed_km_per_s": 4.2, "lifetime_ps": 30, "percent_of_heat": 1.3}, {"branch": 2, "at": "q = (1/17, 0, 0)", "equivalent_wavevectors": 6, "frequency_cm-1": 18, "speed_km_per_s": 2.8, "lifetime_ps": 49, "percent_of_heat": 1.2}], "heat_capacity_weighted_anharmonic_linewidth_percent_of_frequency": 3.5, "cubic_forces_at_classical_thermal_displacements_percent_of_harmonic": 15, "four_phonon_percent_of_heat_carrying_phonons_scattering": 9, "tunnelling_percent_of_conductivity": 2}, "ground_state": {"method": "r²SCAN", "program": "dft", "energy_above_hull_meV_per_atom": 0, "magnetic_order": "none"}, "notes_on_the_results": {"notes": ["The conductivity would be 12% higher without four-phonon scattering, and 6% lower in the relaxation-time approximation.", "Our own correction for the longest sound waves, which phono3py's mesh samples poorly, gives 8% of the conductivity.", "The grains' walls are taken to scatter every phonon. The conductivity in grains includes 0.16 W/(m K) of tunnelling, which was calculated again with the walls' scattering added to the modes' widths. The values by axis within one grain include tunnelling.", "By the fitted force constants, the lowest optical mode at Γ is 136 cm⁻¹, moving the atoms mostly perpendicular to c, with 58% of its kinetic energy on Te and 42% on Hf; and the lowest mode of the waves that double the cell, at q = (0, 0, 3/2), is 53 cm⁻¹, moving the atoms mostly perpendicular to c, with 60% of its kinetic energy on Hf and 40% on Te. A mode can be low because its atoms are heavy, so these shares needn't show which atom is held most loosely.", "A separate calculation of its harmonic spectrum, by frozen waves, found no imaginary mode at its own wavevectors.", "The remaining notes are on the crystal's structure and ground state.", "Without spin–orbit coupling, a narrow gap in r²SCAN of a compound of Sb, Te, Hg or Tl can be too wide as well as too narrow."]}, "run_times": {"this_property": ["Drawing of randomly displaced supercells: 1 s on 4 vCPUs (Intel Xeon).", "r²SCAN single point, 150 runs: from 4 s (16 atoms, 3×3×3 k-mesh) to 14 s (32 atoms, 15 k-points) on 4 vCPUs (AMD EPYC), summing to 20 min.", "r²SCAN single point, 4 runs (32 atoms): from 7 s (32 k-points) to 18 s (36 k-points) on 16 vCPUs, summing to 43 s.", "r²SCAN DFPT permittivity and Born charges with their ground state (4 atoms, 500 k-points, 5,324-point k-mesh for the density and further k-points of its own for the field's response): 66 s on 4 vCPUs (AMD EPYC).", "phono3py and FourPhonon, phonon Boltzmann transport with three-phonon scattering and randomly sampled four-phonon processes, after a fit of force constants to given forces (4 atoms, 4,335 three-phonon q-points): 3.0 min on 16 vCPUs (Intel Xeon).", "Together these used 2.4 vCPU-hours."]}}